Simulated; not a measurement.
{"formula": "CaFe3O(PO4)3", "space_group": "P2_1/m", "property": "magnetic ground state among collinear orders", "method": {"name": "r²SCAN+U (U = 2.5 eV on Fe)", "program": "dft", "known_error": "On oxides and halides with a U in our tests, it told rightly whether a magnet has a net moment or is an antiferromagnet in 158 of 184, missed measured ordered moments by 0.3 μB on average, and gave an order to 10 of 11 that really have none. Its competing phases and elements may have used one too. Put on one zero, their energies agreed within 0.13 meV per atom in nine of ten, but about one magnetic run in fifty ended in another state."}, "notes": ["The moments are spins alone, and a site's is that within a sphere whose radius is about 0.4 of its atom's shortest bond.", "A label such as Fe1 counts that element's sites, in the structure's order.", "In our tests on oxides, the gap in r²SCAN with a U missed measured ones by 0.5 eV on average, and was about as often too wide as too narrow."], "caution": "Some of these results are doubtful; see the notes after them.", "structure": {"cell": {"a": 7.563, "b": 6.343, "c": 10.166, "beta": 99.98}, "sites": [["Ca", "2e", 0.3407, 0.25, 0.8043], ["Fe", "2a", 0, 0, 0], ["Fe", "2e", 0.3504, 0.25, 0.2016], ["Fe", "2e", 0.7862, 0.25, 0.436], ["P", "2e", 0.217, 0.25, 0.4895], ["P", "2e", 0.6824, 0.25, 0.1124], ["P", "2e", 0.7359, 0.25, 0.7613], ["O", "2e", 0.0257, 0.25, 0.4085], ["O", "2e", 0.1236, 0.25, 0.093], ["O", "2e", 0.3502, 0.25, 0.3938], ["O", "2e", 0.4928, 0.25, 0.0306], ["O", "2e", 0.6387, 0.25, 0.2562], ["O", "2e", 0.7874, 0.25, 0.6238], ["O", "2e", 0.9132, 0.25, 0.8669], ["O", "4f", 0.211, 0.549, 0.9055], ["O", "4f", 0.2479, 0.0606, 0.5865], ["O", "4f", 0.3797, 0.5616, 0.213]], "relaxed_in": "r²SCAN+U (U = 2.5 eV on Fe)", "starting_structure": "a measured one from the Crystallography Open Database"}, "values": {"magnetic_order": "ferrimagnetic", "kind_of_order_is_decided_in_this_method": false, "net_moment_μB_per_formula_unit": 5.0, "magnetisation_T": 0.24, "site_moments_μB": {"Fe1": 4.02, "Fe2": -3.9, "Fe3": 3.93, "O1": 0.12, "O2": 0.06, "O3": -0.06, "O4": -0.04, "O5": 0.03, "O6": 0.09, "O7": 0.11, "O8": 0.06, "O9": 0.08, "O10": -0.06}, "list_of_orders": [{"order": "the ground state's order (spins opposed in none of the Fe1–Fe1 pairs at 3.17 Å, all of the Fe1–Fe2 pairs at 3.47 Å, all of the Fe2–Fe3 pairs at 3.71 Å, none of the Fe3–Fe3 pairs at 4.55 Å and all of the Fe2–Fe3 pairs at 5.10 Å)", "energy_meV_per_magnetic_atom": -69}, {"order": "spins opposed in none of the Fe1–Fe1 pairs at 3.17 Å, all of the Fe1–Fe2 pairs at 3.47 Å, all of the Fe2–Fe3 pairs at 3.71 Å, all of the Fe3–Fe3 pairs at 4.55 Å and all of the Fe2–Fe3 pairs at 5.10 Å", "energy_meV_per_magnetic_atom": -69}, {"order": "spins opposed in none of the Fe1–Fe1 pairs at 3.17 Å, all of the Fe1–Fe2 pairs at 3.47 Å, all of the Fe2–Fe3 pairs at 3.71 Å, all of the Fe3–Fe3 pairs at 4.55 Å and none of the Fe2–Fe3 pairs at 5.10 Å", "energy_meV_per_magnetic_atom": -69}, {"order": "spins opposed in all of the Fe1–Fe1 pairs at 3.17 Å, half of the Fe1–Fe2 pairs at 3.47 Å, all of the Fe2–Fe3 pairs at 3.71 Å, none of the Fe3–Fe3 pairs at 4.55 Å and all of the Fe2–Fe3 pairs at 5.10 Å", "energy_meV_per_magnetic_atom": -49}, {"order": "parallel spins", "energy_meV_per_magnetic_atom": 0}]}, "ground_state": {"method": "r²SCAN+U", "program": "dft", "energy_above_hull_meV_per_atom": 0}, "notes_on_the_results": {"notes": ["By their coarse meshes of k-points, the list's energies can be several meV off.", "The magnetic order is undecided, since the lowest states are too close to rank with confidence. One of them has opposed spins and no net moment, and the values are for another. Spins are parallel out to 3.17 Å, and opposed in all of the Fe1–Fe2 pairs at 3.44 Å and in all of the Fe2–Fe3 pairs at 3.72 Å.", "This is the lowest state found from 37 collinear starts. The list's distances and energies, per Fe, are from rougher runs with fewer k-points, on the structure relaxed from parallel spins. With the two compared states relaxed and with the full k-points, this state lies 72 meV per Fe below parallel spins. The list leaves out further states, from −68 up."]}}